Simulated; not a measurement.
{"formula": "Sr3RuN3", "space_group": "P6_3/m", "property": "altermagnetism and spin splitting", "method": {"name": "r²SCAN", "program": "dft", "known_error": "Its classing of a given order agreed with a second analysis for all 137 antiferromagnets in our tests, so it is as sure as the calculated order and structure."}, "notes": ["These values belong to the calculated collinear order, which may well not be the real one, and another order would have others.", "In the calculated order, spins are opposed in half of the Ru–Ru pairs at 5.21 Å and in all at 5.27 Å. The real crystal's pattern can be another.", "The remaining notes are on the crystal's structure and ground state.", "r²SCAN can give a metal moments that are too large, or that the real one lacks, and can choose the wrong order."], "caution": "The crystal's structure or ground state is in some doubt; see the notes after the results.", "structure": {"cell": {"a": 7.787, "c": 5.266}, "sites": [["Sr", "6h", 0.357, 0.0916, 0.25], ["Ru", "2c", "1/3", "2/3", 0.25], ["N", "6h", 0.1092, 0.6908, 0.25]], "relaxed_in": "r²SCAN", "starting_structure": "a calculated one from the Materials Project"}, "values": {"is_altermagnet": false, "largest_spin_moment_within_a_sphere_μB": 0.69}, "ground_state": {"method": "r²SCAN", "program": "dft", "energy_above_hull_meV_per_atom": 0, "magnetic_order": "antiferromagnetic"}, "notes_on_the_results": {"notes": ["It isn't an altermagnet, since a translation takes one spin's atoms to the other's, which makes the two spins' bands the same at every k-point. None of the orders that were searched is one.", "The remaining notes are on the crystal's structure and ground state.", "The ground state's bands, in r²SCAN, touch or overlap only slightly, and that functional can close a real gap.", "The ground state leaves out spin–orbit coupling, which is strong on Ru, and can change or remove the moments, and with them the order and any gap."]}}